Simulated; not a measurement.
{"formula": "Cs2SnP2", "space_group": "Ibam", "property": "effective masses", "method": {"name": "r²SCAN+rVV10 without spin–orbit coupling or phonons, as the bare bands' conductivity masses, averaged over each edge's carriers at 300 K", "program": "The DFT code and BoltzTraP2 26.3.1", "known_error": "In our tests against HSE06 with spin–orbit coupling, r²SCAN's mean masses were 8% off for the electrons of 12 semiconductors and 13% off for the holes of nine, which were mostly too light."}, "notes": ["A carrier's mass is the harmonic mean over directions.", "The distance to the next band is the least at one k-point, among the states within 0.1 eV of the edge.", "Coordinates of k are in the reciprocal axes of the conventional cell.", "The remaining notes are on the crystal's structure and ground state.", "The gap in r²SCAN+rVV10 is typically 20 to 30% too narrow, by our tests."], "values": {"electron_mass_mₑ": 1.0, "electron_masses_by_direction_mₑ": {"along c": 0.47, "along b": 2.3, "along a": 3.0}, "electron_density_of_states_mass_mₑ": 3.6, "effective_density_of_conduction_states_at_300_K_per_cm3": 1.7e+20, "conduction_bottom_at": "near k = (0.24, 0, 0.41)", "distance_to_the_next_conduction_band_eV": 0.0, "hole_mass_mₑ": 1.2, "hole_masses_by_direction_mₑ": {"along c": 0.86, "along b": 1.2, "along a": 2.0}, "hole_density_of_states_mass_mₑ": 1.2, "effective_density_of_valence_states_at_300_K_per_cm3": 3.2e+19, "valence_top_at": "zone-boundary point k = (0, 1, 0)", "distance_to_the_next_valence_band_eV": 0.26}, "structure": {"cell": {"a": 7.574, "b": 14.368, "c": 6.735}, "sites": [["Cs", "8j", 0.1559, 0.351, 0], ["Sn", "4a", 0, 0, 0.25], ["P", "8j", 0.1734, 0.096, 0]], "relaxed_in": "r²SCAN+rVV10", "starting_structure": "a calculated one, made by putting other elements into a structure from the Materials Project or the Crystallography Open Database and relaxing it with the learned potential PET-OMat"}, "ground_state": {"method": "r²SCAN+rVV10", "program": "dft", "energy_above_hull_meV_per_atom": 9, "magnetic_order": "none"}, "run_times": {"this_property": ["r²SCAN+rVV10 single point with band energies, 2 runs (10 atoms, 32 k-points): 10 s (bands at 1 k-point) and 17 s (bands at 32 k-points) on 4 vCPUs (Intel Xeon).", "r²SCAN+rVV10 single point with band energies, 5 runs (10 atoms, 32 k-points): from 11 s (bands at 246 k-points) to 26 s (bands at 320 k-points) on 16 vCPUs (Intel Xeon), summing to 79 s.", "BoltzTraP2, band interpolation and Boltzmann transport (10 atoms, 5 bands, 708 irreducible k-points): 14 s on 4 vCPUs (Intel Xeon).", "Together these used 24 vCPU-minutes."]}}